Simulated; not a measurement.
{"formula": "Rb2AlH2F3", "space_group": "Cmmm", "property": "relaxed structure and formation energy", "method": {"name": "r²SCAN", "program": "dft", "known_error": "On oxides and halides in our tests, it missed measured formation enthalpies by 0.07 eV per atom and volumes by 1% on average. Its competing phases and elements may have used any of our builds. Put on one zero, their energies agreed within 0.13 meV per atom in nine of ten, but about one magnetic run in fifty ended in another state."}, "notes": ["A learned potential took the relaxation's first steps, and DFT finished it. No distortion of lower symmetry was looked for, except any that an order of spins or orbitals brings, so the crystal may be unstable against one.", "The hull is built from a list of measured and predicted phases of these elements, in the same method. Most of those were relaxed by a learned potential and then loosely by DFT, which in a few left the potential's cell as it was.", "The formation energy leaves out zero-point energy, which matters with so much hydrogen.", "A label such as F1 counts that element's sites, in the structure's order.", "The formation energy is relative to bcc Rb, fcc Al, H₂ molecules and F₂ molecules.", "Our list of phases has no other structure of this formula, so none was compared.", "The gap in r²SCAN is typically 20 to 30% too narrow, by our tests."], "structure": {"cell": {"a": 8.458, "b": 8.938, "c": 3.818}, "sites": [["Rb", "4e", 0.25, 0.25, 0], ["Al", "2c", 0.5, 0, 0.5], ["H", "4h", 0.2994, 0, 0.5], ["F", "2b", 0.5, 0, 0], ["F", "4j", 0, 0.2963, 0.5]], "relaxed_in": "r²SCAN", "before_relaxation": {"source": "a calculated one, made by putting other elements into a structure from the Materials Project or the Crystallography Open Database and relaxing it with the learned potential PET-OMat", "space_group": "Cmmm", "cell": {"a": 8.653, "b": 8.944, "c": 3.897}, "sites": [["Rb", "4e", 0.25, 0.25, 0], ["Al", "2c", 0.5, 0, 0.5], ["H", "4h", 0.3039, 0, 0.5], ["F", "2b", 0.5, 0, 0], ["F", "4j", 0, 0.2932, 0.5]]}}, "values": {"formation_energy_eV_per_atom": -2.217, "energy_above_hull_meV_per_atom": 27, "cohesive_energy_eV_per_atom": 3.77, "band_gap_eV": 5.01, "gap_is_direct": true, "least_direct_gap_eV": 5.01, "density_g_per_cm3": 2.96, "volume_Å3_per_atom": 18.04, "magnetic_order": "none", "dimensions_of_bonding": 3, "is_polar": false, "nearest_neighbours_Å": {"Al–H": 1.7, "Al–F": 1.82, "Rb–F": 2.88}, "neighbours": {"Rb": "6 F (4 at 2.88 and 2 at 3.08 Å) and 4 H at 2.97 Å", "Al": "2 H at 1.70 Å and 4 F (2 at 1.82 and 2 at 1.91 Å) [AlH₂F₄ octahedron]", "H": "1 Al at 1.70 Å and 4 Rb at 2.97 Å", "F1": "2 Al at 1.91 Å (180° apart) and 4 Rb at 3.08 Å", "F2": "1 Al at 1.82 Å and 4 Rb at 2.88 Å"}, "shortest_distances_of_other_pairs_Å": {"Rb–Al": 3.62, "Rb–Rb": 3.82, "Al–Al": 3.82}, "lowest_mixture_of_other_formulas": [{"formula": "Rb3AlF6", "space_group": "I4/m", "share_of_atoms": 0.625, "formation_energy_eV_per_atom": -3.421, "structure_is_from": "OQMD"}, {"formula": "RbAlH4", "space_group": "Pnma", "share_of_atoms": 0.375, "formation_energy_eV_per_atom": -0.281, "structure_is_from": "the Materials Project"}], "energy_above_that_mixture_meV_per_atom": 27}, "notes_on_the_results": {"notes": ["Through its 2 H and 4 F, Al shares corners with 2 Al (Al–F–Al 180°). That count leaves out Rb.", "No moments survive from a start with parallel spins.", "The band gap is direct, at Γ."]}, "run_times": {"relaxation_and_ground_state": ["r²SCAN single point, 2 runs (8 atoms): 10 s (64 k-points, spin-polarised) and 14 s (252 k-points) on 4 vCPUs (Intel Xeon).", "r²SCAN relaxation (8 atoms, 64 k-points, 4 steps): 14 s on 4 vCPUs (Intel Xeon).", "r²SCAN single point with band energies, 2 runs (8 atoms, 64 k-points): 7 s (bands at 4 k-points) and 10 s (bands at 94 k-points) on 4 vCPUs (Intel Xeon).", "Together these used 3.7 vCPU-minutes."]}}